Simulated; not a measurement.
{"property": "hyperfine couplings of a paramagnetic defect, as ESR and ENDOR would see them", "host": "crystalline InGaZnO₄, with Ga and Zn ordered in rows", "formula": "InGaZnO4", "defect": "a vacancy of In", "symbol": "v_In", "charge": -2, "spin_S": "1/2", "lies_on": "site 2 of In's 2 kinds (6 O at a mean 2.19 Å in the crystal)", "method": "Every coupling is calculated by DFT, and not measured, in the plane-wave PAW program VASP 6.6.1 (a patched build), with the tensors as in Szász, Hornos, Marsman and Gali (Phys. Rev. B 88, 075202). Each is under its method's name: the screened hybrid HSE06; DD-PBE0, an unscreened hybrid with a share of 1/ε∞ = 0.247 of exact exchange (with ε∞ from r²SCAN in our DFT code); the meta-GGA r²SCAN; or the GGA PBEsol. With less exact exchange a trapped carrier tends to spread further. The cell has 168 sites, on r²SCAN's lattice from our DFT code, with the Γ point alone, a cutoff of 405 eV and the PAW files Ga_d_GW, In_d, O and Zn_GW. The starting structure and the spin came from an earlier search over sites, shapes and spins, in r²SCAN and HSE06 in our DFT code. HSE06 relaxed it at that spin, aiming at forces under 0.05 eV/Å. Each method was then made self-consistent at that one structure and spin, from HSE06's orbitals. The contact term includes VASP's perturbative term for the core's polarisation at O, which VASP finds with a GGA's potential in every method. It leaves out the frozen core's polarisation at Ga, In and Zn. The calculation is scalar-relativistic, with no spin–orbit coupling, and so has no g shift and no orbital term. It has no vibrations either. Nuclear spins, moments and abundances are from EasySpin's table, after Stone (IAEA INDC(NDS)-0658 and 0650). For Zn the quadrupole moment is from Stone's later table (INDC(NDS)-0833).", "lab_check": "For nuclei other than transition-metal guests' own, the method passed its check against 73 measured couplings of 45 centres: HSE06's median error in a coupling's size was 7%, with 65 within 30%. DD-PBE0's was 7%, r²SCAN's 10% and PBEsol's 19%. HSE06's median error in 16 measured quadrupole couplings' sizes was 8%, and 58 of 71 centres had the point group of their source's model. Signs weren't checked, and many of the measured values were read from abstracts or from others' tables. Another 8 measured centres have no finished calculation.", "known_error": "In tests in HSE06 on a few centres, the largest coupling of the atom with the most spin changed by up to 7% in a cell twice as large (5 centres, in SiC, AlN, Si₃N₄ and HfO₂), by up to 3% with a higher cutoff and finer grids (9 centres), and by under 1% when relaxed further (10). In the first two of those tests, weaker couplings changed by up to 11% and 6%. All of those were at the Γ point. For five more centres in smaller cells of InGaZnO₄, In₂O₃ and ZnO, three of them at a mean-value point, the higher cutoff and finer grids changed none by over 4%. In narrower gaps the spin reaches further, and the errors are larger: for Se⁺ in Si, in PBEsol, 512 sites on a mesh changed the nearest Si's coupling by about 20%, and a weaker one by over a factor of two. Each PAW file was tested on a few small radicals or free ions, against all-electron X2C in PySCF in the same functional, with the coupling's operator by our own code. Each isotope below has VASP's error in a for the worst test with s-like spin, and for the worst with pure p or d spin, whose a comes from polarisation alone, where there was such a test. Those errors are percentages of the all-electron HSE06 value, and a positive one lies on the side away from zero. With p or d spin, much of r²SCAN's and PBEsol's difference from HSE06 in a is this error in the core's treatment, so b and the atoms' spins compare the functionals more fairly. The field gradients weren't tested in that way. Quadrupole couplings of B, Zn, Ga, Ge and In may be somewhat off. Searching 61 defects again, with three times the random moves, found a lower state at 7 of their 183 stable charges (4%).", "definitions": "Couplings are for H = S·A·I, with the state's whole spin S, and include the sign of the isotope's magnetic moment. The isotropic part a is the contact term. The axial part b is half of the dipolar principal value of largest size, so an axial tensor has a + 2b along its axis and a − b across it. At g = 2, 28.0 MHz splits a line by 1 mT. Vzz is the electric field gradient's principal value of largest size, and η is |Vxx − Vyy|/|Vzz|. In the methods other than HSE06, b and Vzz are from the principal values whose axes lie nearest to HSE06's. An atom's spin is the net spin, in electrons, of all the space that is nearer to it than to any other atom, so a vacancy's is shared among its neighbours. The parts by angular momentum are those within its PAW sphere, which misses much of a diffuse orbital and can take in some of a neighbour's. Places are in Å from the defect's middle. They and the axes are in the Cartesian frame of the primitive cell below. A small v is a vacancy.", "structure_in_HSE06": {"in_words": "A 6-fold site of In is empty.", "atoms_as_element_x_y_z_spin": ["O -1.81 -1.03 -1.14 0.92", "O 1.86 1.07 1.10 0.00", "O -0.04 -2.11 1.19 0.01", "O -1.86 1.03 1.20 0.01", "O 0.01 2.15 -1.21 0.00", "O 1.87 -1.06 -1.23 0.00"]}, "spin_on_all_atoms_by_element": {"HSE06": {"Ga": 0.0, "In": -0.01, "O": 1.0, "Zn": 0.01}, "DD-PBE0": {"Ga": 0.0, "In": -0.01, "O": 1.0, "Zn": 0.01}, "r²SCAN": {"Ga": 0.0, "In": -0.01, "O": 0.99, "Zn": 0.03}, "PBEsol": {"Ga": 0.0, "In": -0.01, "O": 0.95, "Zn": 0.06}}, "isotopes": {"¹⁷O": {"I": "5/2", "γ/2π_MHz/T": -5.774, "Q_barn": -0.0256, "natural_abundance_percent": 0.038, "tests_on_radicals": {"with s-like spin": {"all_electron_a_in_HSE06_MHz": -275, "VASP's_error_percent": {"HSE06": 3, "r²SCAN": 15, "PBEsol": 6}}, "with pure p spin": {"all_electron_a_in_HSE06_MHz": -58.8, "VASP's_error_percent": {"HSE06": 5, "r²SCAN": 69, "PBEsol": 19}}, "VASP's_error_in_b_in_HSE06_percent": 2}}, "¹¹⁵In": {"I": "9/2", "γ/2π_MHz/T": 9.386, "Q_barn": 0.77, "natural_abundance_percent": 95.71, "tests_on_radicals": {"with s-like spin": {"all_electron_a_in_HSE06_MHz": 3007, "VASP's_error_percent": {"HSE06": -3, "r²SCAN": 0, "PBEsol": 1}}, "with pure p spin": {"all_electron_a_in_HSE06_MHz": -489, "VASP's_error_percent": {"HSE06": -3, "r²SCAN": 2, "PBEsol": -2}}, "VASP's_error_in_b_in_HSE06_percent": 0}}, "⁶⁷Zn": {"I": "5/2", "γ/2π_MHz/T": 2.669, "Q_barn": 0.122, "natural_abundance_percent": 4.1, "tests_on_radicals": {"with s-like spin": {"all_electron_a_in_HSE06_MHz": 577, "VASP's_error_percent": {"HSE06": -2, "r²SCAN": -1, "PBEsol": 0}}, "VASP's_error_in_b_in_HSE06_percent": 3}}, "⁶⁹Ga": {"I": "3/2", "γ/2π_MHz/T": 10.248, "Q_barn": 0.171, "natural_abundance_percent": 60.108, "tests_on_radicals": {"with s-like spin": {"all_electron_a_in_HSE06_MHz": 1783, "VASP's_error_percent": {"HSE06": -1, "r²SCAN": -3, "PBEsol": 0}}, "with pure p spin": {"all_electron_a_in_HSE06_MHz": -310, "VASP's_error_percent": {"HSE06": 22, "r²SCAN": 31, "PBEsol": 5}}, "VASP's_error_in_b_in_HSE06_percent": -2}}}, "about_the_shells": "No symmetry was imposed on the runs. The approximate point group has those of the crystal's operations that keep the nearby atoms within 0.07 Å (0.2 Å in a flexible network, if its bonds match), and the main spins and their couplings within 15%, in HSE06 or on a mesh if one was run. Spins and tensors are averaged over it, since the supercell and its k-point often have less symmetry than the defect. Where they split like nuclei by more than that, the group found is too low. A shell is the nuclei of one element that lie about as far from the defect's middle and whose principal values match within about 5% of the largest, by symmetry or by chance. Its values are their mean, and its place, neighbours and axis are those of one of them. Only the defect's own atoms, those with the most spin and the most strongly coupled are given, and none that lies nearly as close to the defect's image in the next cell. The values are for one frozen structure, whose spin can be gathered on fewer atoms than ESR finds. A real centre that hops or tunnels between like distortions shows their average, and one on another of the host's sites may differ.", "approximate_point_group": "Cs", "shells": [{"nucleus": "¹⁷O", "count": 1, "role": "the one with the most spin in HSE06", "place_Å": "-1.81 -1.03 -1.14", "neighbours": "1 Zn at 2.02 Å and 2 In at 2.23 Å", "spin_on_each_atom": {"HSE06": 0.925, "DD-PBE0": 0.925, "r²SCAN": 0.787, "PBEsol": 0.544}, "spin_in_its_sphere_in_HSE06": {"s": 0.013, "p": 0.723}, "isotropic_a_MHz": {"HSE06": -50.4, "DD-PBE0": -50.4, "r²SCAN": -92.2, "PBEsol": -19.3}, "core's_part_of_a_in_HSE06_MHz": 114, "axial_b_MHz": {"HSE06": -133, "DD-PBE0": -133, "r²SCAN": -115, "PBEsol": -77.1}, "principal_values_in_HSE06_MHz": [-316, 82.8, 81.9], "axis_of_b_in_HSE06": "0.80 0.46 0.37", "quadrupole_coupling_eQVzz/h_MHz": {"HSE06": -14.6, "DD-PBE0": -14.6, "r²SCAN": -12.0, "PBEsol": -6.91}, "η_in_HSE06": 0.03}, {"nucleus": "¹¹⁵In", "count": 2, "place_Å": "-3.33 0.04 0.09", "from_the_nearest_atom_with_the_most_spin_Å": 2.23, "neighbours": "6 O at 2.09 to 2.26 Å", "spin_on_each_atom": {"HSE06": -0.005, "DD-PBE0": -0.005, "r²SCAN": -0.006, "PBEsol": -0.004}, "spin_in_its_sphere_in_HSE06": {"s": -0.003, "p": -0.005}, "isotropic_a_MHz": {"HSE06": -76.3, "DD-PBE0": -74.9, "r²SCAN": -78.9, "PBEsol": -81.6}, "axial_b_MHz": {"HSE06": -2.11, "DD-PBE0": -2.09, "r²SCAN": -2.38, "PBEsol": -1.72}, "principal_values_in_HSE06_MHz": [-80.6, -74.8, -73.7], "axis_of_b_in_HSE06": "0.66 -0.42 -0.62", "quadrupole_coupling_eQVzz/h_MHz": {"HSE06": 158, "DD-PBE0": 158, "r²SCAN": 142, "PBEsol": 136}, "η_in_HSE06": 0.53}, {"nucleus": "⁶⁷Zn", "count": 1, "place_Å": "-1.62 -0.93 -3.14", "from_the_nearest_atom_with_the_most_spin_Å": 2.02, "neighbours": "5 O at 1.96 to 2.21 Å", "spin_on_each_atom": {"HSE06": 0.006, "DD-PBE0": 0.006, "r²SCAN": 0.022, "PBEsol": 0.035}, "spin_in_its_sphere_in_HSE06": {"s": -0.004, "p": -0.005, "d": 0.014}, "isotropic_a_MHz": {"HSE06": -17.3, "DD-PBE0": -17.2, "r²SCAN": -25.5, "PBEsol": -20.4}, "axial_b_MHz": {"HSE06": 1.92, "DD-PBE0": 1.93, "r²SCAN": 3.85, "PBEsol": 4.96}, "principal_values_in_HSE06_MHz": [-19.4, -19.1, -13.5], "axis_of_b_in_HSE06": "-0.49 -0.28 0.83", "quadrupole_coupling_eQVzz/h_MHz": {"HSE06": -6.47, "DD-PBE0": -6.48, "r²SCAN": -8.73, "PBEsol": -8.98}, "η_in_HSE06": 0.43}, {"nucleus": "¹¹⁵In", "count": 2, "place_Å": "-6.65 -0.02 -0.03", "from_the_nearest_atom_with_the_most_spin_Å": 5.07, "neighbours": "6 O at 2.13 to 2.23 Å", "spin_on_each_atom": {"HSE06": 0.0, "DD-PBE0": 0.0, "r²SCAN": 0.0, "PBEsol": 0.0}, "isotropic_a_MHz": {"HSE06": -6.29, "DD-PBE0": -6.11, "r²SCAN": -8.48, "PBEsol": -7.68}, "axial_b_MHz": {"HSE06": 0.24, "DD-PBE0": 0.24, "r²SCAN": 0.25, "PBEsol": 0.25}, "principal_values_in_HSE06_MHz": [-6.62, -6.44, -5.81], "axis_of_b_in_HSE06": "0.79 -0.37 -0.49", "quadrupole_coupling_eQVzz/h_MHz": {"HSE06": 153, "DD-PBE0": 153, "r²SCAN": 145, "PBEsol": 146}, "η_in_HSE06": 0.97}, {"nucleus": "¹¹⁵In", "count": 2, "place_Å": "-1.59 2.76 0.00", "from_the_nearest_atom_with_the_most_spin_Å": 3.97, "neighbours": "6 O at 2.11 to 2.29 Å", "spin_on_each_atom": {"HSE06": 0.0, "DD-PBE0": 0.0, "r²SCAN": 0.0, "PBEsol": 0.0}, "isotropic_a_MHz": {"HSE06": -2.97, "DD-PBE0": -2.89, "r²SCAN": -9.62, "PBEsol": -15.2}, "axial_b_MHz": {"HSE06": 0.25, "DD-PBE0": 0.25, "r²SCAN": 0.22, "PBEsol": 0.13}, "principal_values_in_HSE06_MHz": [-3.26, -3.18, -2.48], "axis_of_b_in_HSE06": "0.09 0.93 0.35", "quadrupole_coupling_eQVzz/h_MHz": {"HSE06": -139, "DD-PBE0": -139, "r²SCAN": -132, "PBEsol": -136}, "η_in_HSE06": 0.3}, {"nucleus": "⁶⁹Ga", "count": 2, "place_Å": "-4.96 -0.96 -3.06", "from_the_nearest_atom_with_the_most_spin_Å": 3.7, "neighbours": "5 O at 1.87 to 2.19 Å", "spin_on_each_atom": {"HSE06": -0.001, "DD-PBE0": -0.001, "r²SCAN": -0.001, "PBEsol": 0.0}, "isotropic_a_MHz": {"HSE06": -2.83, "DD-PBE0": -2.81, "r²SCAN": -6.38, "PBEsol": -6.82}, "axial_b_MHz": {"HSE06": 0.37, "DD-PBE0": 0.38, "r²SCAN": 0.32, "PBEsol": 0.23}, "principal_values_in_HSE06_MHz": [-3.26, -3.16, -2.09], "axis_of_b_in_HSE06": "0.84 -0.08 0.54", "quadrupole_coupling_eQVzz/h_MHz": {"HSE06": 10.5, "DD-PBE0": 10.5, "r²SCAN": 9.68, "PBEsol": 8.65}, "η_in_HSE06": 0.19}, {"nucleus": "⁶⁹Ga", "count": 2, "place_Å": "-3.37 -0.03 -5.57", "from_the_nearest_atom_with_the_most_spin_Å": 4.8, "neighbours": "5 O at 1.87 to 2.17 Å", "spin_on_each_atom": {"HSE06": 0.0, "DD-PBE0": 0.0, "r²SCAN": 0.0, "PBEsol": 0.0}, "isotropic_a_MHz": {"HSE06": -2.94, "DD-PBE0": -2.89, "r²SCAN": -7.28, "PBEsol": -7.94}, "axial_b_MHz": {"HSE06": 0.21, "DD-PBE0": 0.21, "r²SCAN": 0.3, "PBEsol": 0.35}, "principal_values_in_HSE06_MHz": [-3.17, -3.12, -2.53], "axis_of_b_in_HSE06": "0.31 -0.20 0.93", "quadrupole_coupling_eQVzz/h_MHz": {"HSE06": 8.53, "DD-PBE0": 8.55, "r²SCAN": 8.13, "PBEsol": 7.32}, "η_in_HSE06": 0.73}, {"nucleus": "⁶⁹Ga", "count": 2, "place_Å": "-0.02 -1.91 3.03", "from_the_nearest_atom_with_the_most_spin_Å": 4.62, "neighbours": "5 O at 1.86 to 2.21 Å", "spin_on_each_atom": {"HSE06": 0.0, "DD-PBE0": 0.0, "r²SCAN": 0.0, "PBEsol": 0.0}, "isotropic_a_MHz": {"HSE06": -2.78, "DD-PBE0": -2.7, "r²SCAN": -7.55, "PBEsol": -8.89}, "axial_b_MHz": {"HSE06": 0.25, "DD-PBE0": 0.25, "r²SCAN": 0.36, "PBEsol": 0.32}, "principal_values_in_HSE06_MHz": [-3.07, -2.98, -2.27], "axis_of_b_in_HSE06": "0.26 -0.07 0.96", "quadrupole_coupling_eQVzz/h_MHz": {"HSE06": -10.7, "DD-PBE0": -10.7, "r²SCAN": -10.4, "PBEsol": -11.3}, "η_in_HSE06": 0.47}], "agreement_between_methods": {"about": "Each is against HSE06. The overlap is 1 − Σ|s − s′|/Σ(|s| + |s′|) over all atoms, and is 1 where their spins are the same. The counts and the mean are over the shells above that have a principal value of 5 MHz or more in HSE06, and the mean is of the changes' sizes, in the principal value whose axis lies nearest to that of HSE06's largest. DD-PBE0 has nearly HSE06's share of exact exchange in this host, so their agreement is little test.", "DD-PBE0": {"overlap_of_the_atoms'_spins": 1.0, "shells_with_the_same_sign_of_a": "4 of 4", "same_strongest_shell": true, "mean_change_in_the_largest_principal_value_percent": 1}, "r²SCAN": {"overlap_of_the_atoms'_spins": 0.86, "shells_with_the_same_sign_of_a": "4 of 4", "same_strongest_shell": true, "mean_change_in_the_largest_principal_value_percent": 25}, "PBEsol": {"overlap_of_the_atoms'_spins": 0.62, "shells_with_the_same_sign_of_a": "4 of 4", "same_strongest_shell": true, "mean_change_in_the_largest_principal_value_percent": 28}}, "host_crystal": {"space_group": "P2/m", "primitive_cell_Å": ["6.6346 0.0248 0.0275", "-1.6479 2.8543 0.0000", "1.6985 0.9806 8.6074"], "supercell_matrix": [[-2, -3, 1], [0, 3, -1], [-1, -3, -1]], "nearest_image_Å": 13.2}, "run_times": ["a rough start in PBEsol or PBEsol+U, an HSE06 relaxation, and the couplings in HSE06 and then in the three other methods, in VASP (167 atoms): 9,924 s on 32 vCPUs (AMD EPYC)."]}